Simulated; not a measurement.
{"formula": "Pd6Pt2Au3", "space_group": "P-1", "property": "electric field gradients and quadrupole couplings", "method": {"name": "r²SCAN", "program": "our DFT code", "known_error": "These runs use our DFT code's usual PAW data, as the ground state did."}, "notes": ["The gradients are for atoms at rest. Vzz is the tensor's principal value of largest size. A coupling is the size of eQVzz/h, for the isotope's tabulated quadrupole moment Q (Stone, IAEA, INDC(NDS)-0833, 2021). A site's number counts its element's sites in the structure's order.", "Spin–orbit coupling is left out, which can move the gradients at and beside Pt and Au. In our tests it moved some heavy elements' by next to nothing, and Bi's in Bi₂Se₃ by over half.", "We haven't compared a gradient at Pt with measurement, so the known error doesn't cover it.", "The gradients are those of the magnetic state, whose order, uneven filling of the orbitals or slight distortion can give a site a gradient or an asymmetry that the structure's symmetry forbids. Where it makes a site's atoms differ, the largest is given. An NQR line leaves out the hyperfine field of that order, which would split it.", "The remaining notes are on the crystal's structure and ground state.", "The magnetic orders were compared without spin–orbit coupling, which is strong on Pt, and can change which is lowest."], "caution": "Some of these results are doubtful; see the notes after them.", "values": {"sites": {"Pd1": {"Vzz_1e21_V_per_m2": 1.26, "asymmetry": 0.86, "isotope": "105Pd", "quadrupole_coupling_size_MHz": 20.1, "highest_NQR_line_MHz": 5.44}, "Pd2": {"Vzz_1e21_V_per_m2": -3.45, "asymmetry": 0.1, "isotope": "105Pd", "quadrupole_coupling_size_MHz": 55.1, "highest_NQR_line_MHz": 16.5}, "Pd3": {"Vzz_1e21_V_per_m2": 1.66, "asymmetry": 0.83, "isotope": "105Pd", "quadrupole_coupling_size_MHz": 26.5, "highest_NQR_line_MHz": 7.2}, "Pt": {"Vzz_1e21_V_per_m2": -4.0, "asymmetry": 0.15}, "Au1": {"Vzz_1e21_V_per_m2": -2.92, "asymmetry": 0.42, "Vzz_axis": "at 42° to its shortest bond (to Pd)", "isotope": "197Au", "quadrupole_coupling_size_MHz": 38.6, "highest_NQR_line_MHz": 19.9}, "Au2": {"Vzz_1e21_V_per_m2": 1.98, "asymmetry": 0.86, "Vzz_axis": "at 49° to its shortest bond (to Pd)", "isotope": "197Au", "quadrupole_coupling_size_MHz": 26.2, "highest_NQR_line_MHz": 14.6}}}, "structure": {"cell": {"a": 4.86, "b": 4.874, "c": 7.424, "alpha": 90.32, "beta": 96.28, "gamma": 99.4}, "sites": [["Pd", "2i", 0.0909, 0.1837, 0.3699], ["Pd", "2i", 0.2737, 0.5444, 0.0906], ["Pd", "2i", 0.3617, 0.7211, 0.4501], ["Pt", "2i", 0.1772, 0.3639, 0.7248], ["Au", "1a", 0, 0, 0], ["Au", "2i", 0.4528, 0.9067, 0.8114]], "relaxed_in": "r²SCAN", "starting_structure": "a calculated one from the Alexandria database"}, "ground_state": {"method": "r²SCAN", "program": "our DFT code", "energy_above_hull_meV_per_atom": 46, "magnetic_order": "ferromagnetic"}, "notes_on_the_results": {"notes": ["By Löwdin's projections in our DFT code, Au1's d orbitals hold 9.72 electrons, and dxy + dx²−y² − (dxz + dyz)/2 − dz² is +0.02, with z along the axis of Vzz; Au2's d orbitals hold 9.72 electrons, and dxy + dx²−y² − (dxz + dyz)/2 − dz² is −0.02, with z along the axis of Vzz. These counts move charge from anions to cations, so they compare only between sites with like neighbours, and to about 0.03 electron. A positive imbalance makes Vzz more positive, but uneven p orbitals, which aren't counted, often outweigh it.", "The gradient at Pd1, Pd2, Pd3 and Pt is what is left of large parts that cancel. In our repeats of gradients over 0.3 × 10²¹ V/m² that passed our other checks, our DFT code's and VASP's sizes differed by over a quarter at 3 of 36 sites of Pd.", "The gradient at Au1 and Au2 is less sure than the known error says. Those of linear gold(I) were 11 to 38% too small, and those of square-planar gold(III) up to 1.9 mm/s off, most of all where the measured one is near zero.", "At Pd1, Pd2, Pd3 and Pt, a coarser mesh of k-points may change the gradient by up to a quarter, or by 0.04 × 10²¹ V/m² where it is small.", "Where the asymmetry is near 1, Vzz's sign and axis say little.", "The remaining notes are on the crystal's structure and ground state.", "DFT often gives a metal weak moments that the real one lacks, so this one's may not be real.", "Spin–orbit coupling takes the ground state's density of states at the Fermi level from 1.00 to 1.29 per eV per atom. So large a change may come from a sharp peak, and is then unreliable.", "Spin–orbit coupling takes the ground state's largest spin moment from 0.39 to 0.13 μB."]}, "run_times": {"this_property": ["Our DFT code, r²SCAN single point with electric field gradients (11 atoms, 1,144 k-points, spin-polarised): 5.1 min on 16 vCPUs (Intel Xeon).", "Our DFT code, r²SCAN single point with electric field gradients on a coarser k-mesh as a check (11 atoms, 540 k-points, spin-polarised): 83 s on 16 vCPUs (Intel Xeon).", "Our DFT code, r²SCAN single point (11 atoms, 560 k-points, spin-polarised): 3.2 min on 16 vCPUs (Intel Xeon).", "Together these used 2.6 vCPU-hours."]}}